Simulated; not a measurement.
{"material": "Nb on AlN(000-1)", "family": "contacts to nitride semiconductors", "design": {"semiconductor": "AlN", "face": "(000-1)", "contact": "Nb"}, "name": "Nb on AlN(000-1)", "semiconductor": "AlN", "semiconductor_face": "(000-1)", "contact": "Nb", "contact_structure": "bcc", "contact_space_group": "Im-3m", "spin": "none, so any magnetic order is left out", "terminating_element": null, "segregated_element": null, "method": "Periodic cells of alternating semiconductor and contact, each with two interfaces and its own orientation of the contact, which takes the strain. The learned potential PET-MAD chose each cell's endings and arrangement. Our DFT code then relaxed all but the semiconductor's middle in r²SCAN (PAW, 480 eV). A barrier joins r²SCAN's Fermi level to the bulk's HSE06 band edges through the electrostatic potential in that middle, with spin–orbit coupling in the valence edge. It is the named face's, and the interface energy is the mean of that face's and the opposite one's. The interface energy is against the bulk semiconductor and the strained contact, whose strain energy is the learned potential's, at the chemical potentials given, which are in the middle of any range that is left free, and against the pure element for any added atoms. That with no reservoir has each cell at the potentials that favour it least, of those that the two crystals allow. A relaxation has settled once its forces are under 0.12 eV/Å and the next step promises under 0.03 eV, or once they are under 0.35 eV/Å and two steps have gained under 0.03 eV.", "check_against_measurements": {"summary": "This method failed its comparison with measurements on such contacts. Against published electron barriers of 13 contacts on GaN and AlN, it was 1.16 eV off (root mean square), though studies of n-type and p-type layers differ by more than that among themselves. Within one study, the difference between two contacts was 1.00 eV off, which is worse than the 0.42 eV of predicting none. AlGaN₂, BN, most compounds and interface energies are unchecked. That comparison came before the search was made to favour stoichiometric faces, and a rerun of most of its cases was still worse than predicting none. The calculated gaps of GaN and AlN are 3.15 and 5.61 eV, against a measured 3.43 (Liu et al., MRS Proceedings) and 6.02 (Physical Review B 82, 075208, 2010). So these values are this method's, and aren't known to be a real contact's.", "properties": {}}, "notes": ["on this polar face the barrier is rough, as the potential's slope in the semiconductor's middle is followed in a straight line to the face", "every interface is clean and at 0 K; the search lets the outer 3 to 4 Å of each crystal mix, which for a reactive metal can take up most or all of the contact, as that may be only 11 Å thick", "the search is short and can miss the lowest arrangement, and the barriers have no image lowering or band bending", "the k-mesh is shifted to leave out the zone's centre, so states at a band's very edge aren't sampled; a negative barrier means that the Fermi level lies in the band, and its size is rough", "VASP supplied the band edges' small steps from the k-mesh to the true extrema, and the spin–orbit shift", "in choosing the cells, any more or less N than a stoichiometric face has was priced at whichever end of the semiconductor's range of chemical potentials favours it least", "the search could add or remove outer atoms, so the element that meets the contact needn't be the one that usually ends this face"], "electron_barrier_eV": 0.67, "hole_barrier_eV": 4.94, "hse06_band_gap_eV": 5.61, "interface_energy_J_per_m2": 1.93, "interface_energy_with_no_reservoir_J_per_m2": 1.93, "values_are": "means over the cells", "cells_without_a_result": 0, "barrier_standard_error_eV": 0.19, "barrier_standard_error_is": "from the 0.27 eV by which such a contact's cells usually scatter", "chemical_potentials_against_the_elements_eV": {"Al": -1.63, "N": -1.63, "Nb": 0.0}, "cells": [{"contact_face": "(110)", "contact_strains_percent": [0.1, -3.8], "area_angstrom2": 66.8, "formula": "Al72N72Nb52", "electron_barrier_eV": 0.69, "hole_barrier_eV": 4.92, "interface_energy_J_per_m2": 1.91, "rough_electron_barrier_at_the_opposite_face_eV": 2.85, "k_mesh": [6, 2, 1], "largest_force_eV_per_angstrom": 0.08, "relaxation_settled": true, "thickest_mixed_layer_angstrom": 0.0, "contact_atoms": 52, "contact_atoms_over_3.6_angstrom_from_the_semiconductors": 36, "structure_from_the_learned_potential": {"lattice_angstrom": [[4.659, 2.69, 0.0], [-6.212, 10.759, 0.0], [1.245, 2.986, 36.568]], "species": ["Nb", "Nb", "Nb", "Nb", "Nb", "Nb", "Nb", "Nb", "Nb", "Nb", "Nb", "Nb", "Nb", "Nb", "Nb", "Nb", "Nb", "Al", "Al", "Al", "Al", "Al", "Al", "Al", "Al", "N", "N", "N", "N", "N", "N", "N", "N", "Al", "Al", "Al", "Al", "Al", "Al", "Al", "Al", "N", "N", "N", "N", "N", "N", "N", "N", "Al", "Al", "Al", "Al", "Al", "Al", "Al", "Al", "N", "N", "N", "N", "N", "N", "N", "N", "Al", "Al", "Al", "Al", "Al", "Al", "Al", "Al", "N", "N", "N", "N", "N", "N", "N", "N", "Al", "Al", "Al", "Al", "Al", "Al", "Al", "Al", "N", "N", "N", "N", "N", "N", "N", "N", "Al", "Al", "Al", "Al", "Al", "Al", "Al", "Al", "N", "N", "N", "N", "N", "N", "N", "N", "Al", "Al", "Al", "Al", "Al", "Al", "Al", "Al", "N", "N", "N", "N", "N", "N", "N", "N", "Al", "Al", "Al", "Al", "Al", "Al", "Al", "Al", "N", "N", "N", "N", "N", "N", "N", "N", "Al", "Al", "Al", "Al", "Al", "Al", "Al", "Al", "N", "N", "N", "N", "N", "N", "N", "N", "Nb", "Nb", "Nb", "Nb", "Nb", "Nb", "Nb", "Nb", "Nb", "Nb", "Nb", "Nb", "Nb", "Nb", "Nb", "Nb", "Nb", "Nb", "Nb", "Nb", "Nb", "Nb", "Nb", "Nb", "Nb", "Nb", "Nb", "Nb", "Nb", "Nb", "Nb", "Nb", "Nb", "Nb", "Nb"], "cartesian_positions_angstrom": [[-0.383, 10.832, -14.915], [0.431, 1.767, -14.941], [-3.751, 10.509, -14.893], [-2.422, 12.854, -14.892], [-1.754, 8.461, -14.812], [1.796, 4.125, -14.844], [-1.44, 3.836, -14.761], [-3.177, 6.041, -14.74], [0.02, 6.279, -14.737], [-1.589, 11.539, -12.555], [1.606, 1.002, -12.552], [-3.185, 8.793, -12.509], [3.218, 3.74, -12.505], [0.067, 3.704, -12.448], [-0.046, 8.832, -12.442], [-1.562, 6.224, -12.4], [1.574, 6.316, -12.404], [-6.197, 10.752, -10.292], [-3.123, 10.75, -10.28], [1.586, 2.695, -10.265], [-0.034, 10.747, -10.244], [-1.519, 2.704, -10.225], [-1.585, 8.068, -10.212], [0.014, 5.396, -10.193], [1.541, 8.078, -10.19], [1.555, 0.899, -9.68], [3.134, 3.592, -9.681], [-1.574, 11.654, -9.678], [-3.14, 8.961, -9.669], [0.034, 3.595, -9.668], [-0.027, 8.958, -9.654], [1.574, 6.281, -9.654], [-1.558, 6.275, -9.649], [-4.656, 11.655, -7.753], [3.119, 3.584, -7.749], [-1.561, 11.658, -7.749], [-3.12, 8.969, -7.738], [0.016, 3.585, -7.736], [-0.012, 8.967, -7.724], [1.563, 6.275, -7.723], [-1.555, 6.277, -7.719], [1.565, 2.688, -7.185], [-6.206, 10.758, -7.184], [-3.108, 10.758, -7.182], [-0.009, 10.759, -7.18], [-1.541, 2.688, -7.184], [-1.564, 8.07, -7.177], [0.004, 5.38, -7.18], [1.547, 8.069, -7.177], [-4.663, 8.072, -5.26], [-3.107, 10.761, -5.262], [1.552, 8.069, -5.255], [-1.558, 8.071, -5.256], [3.112, 5.377, -5.26], [0.002, 5.377, -5.257], [0.004, -0.001, -5.264], [1.56, 2.688, -5.263], [-1.555, 11.656, -4.69], [1.553, 0.897, -4.69], [-0.002, 8.965, -4.691], [-3.109, 8.966, -4.69], [1.555, 6.274, -4.693], [-1.553, 6.275, -4.692], [3.11, 3.586, -4.691], [0.004, 3.584, -4.692], [-1.553, 11.656, -2.781], [1.553, 0.897, -2.781], [0.0, 8.966, -2.781], [-3.106, 8.966, -2.781], [1.553, 6.276, -2.781], [-1.553, 6.276, -2.781], [3.106, 3.586, -2.781], [0.0, 3.586, -2.781], [-4.659, 8.069, -2.193], [-3.106, 10.759, -2.193], [1.553, 8.069, -2.193], [-1.553, 8.069, -2.193], [3.106, 5.38, -2.193], [0.0, 5.38, -2.193], [0.0, 0.0, -2.193], [1.553, 2.69, -2.193], [-4.659, 8.069, -0.294], [-3.106, 10.759, -0.294], [1.553, 8.069, -0.294], [-1.553, 8.069, -0.294], [3.106, 5.38, -0.294], [0.0, 5.38, -0.294], [0.0, 0.0, -0.294], [1.553, 2.69, -0.294], [-1.553, 11.656, 0.294], [1.553, 0.897, 0.294], [0.0, 8.966, 0.294], [-3.106, 8.966, 0.294], [1.553, 6.276, 0.294], [-1.553, 6.276, 0.294], [3.106, 3.586, 0.294], [0.0, 3.586, 0.294], [-1.553, 11.656, 2.193], [1.553, 0.897, 2.193], [0.0, 8.966, 2.193], [-3.106, 8.966, 2.193], [1.553, 6.276, 2.193], [-1.553, 6.276, 2.193], [3.106, 3.586, 2.193], [0.0, 3.586, 2.193], [-4.659, 8.069, 2.781], [-3.106, 10.759, 2.781], [1.553, 8.069, 2.781], [-1.553, 8.069, 2.781], [3.106, 5.38, 2.781], [0.0, 5.38, 2.781], [0.0, 0.0, 2.781], [1.553, 2.69, 2.781], [-4.661, 8.071, 4.664], [-3.106, 10.759, 4.664], [1.552, 8.071, 4.66], [-1.556, 8.071, 4.662], [3.109, 5.378, 4.661], [0.001, 5.38, 4.66], [0.003, -0.001, 4.664], [1.557, 2.688, 4.662], [-1.556, 11.656, 5.302], [1.553, 0.896, 5.302], [-0.004, 8.967, 5.291], [-3.11, 8.967, 5.298], [1.555, 6.275, 5.287], [-1.554, 6.276, 5.287], [3.109, 3.584, 5.297], [0.004, 3.584, 5.291], [1.555, 6.276, 7.149], [-1.558, 6.278, 7.15], [0.008, 3.587, 7.154], [-0.01, 8.967, 7.157], [3.115, 3.586, 7.163], [-4.656, 11.655, 7.17], [-3.116, 8.967, 7.167], [-1.558, 11.656, 7.172], [1.548, 8.069, 7.787], [0.0, 5.381, 7.788], [-1.545, 2.692, 7.799], [-1.562, 8.068, 7.799], [1.563, 2.692, 7.812], [-0.009, 10.756, 7.814], [-6.207, 10.761, 7.826], [-3.109, 10.758, 7.825], [0.002, 5.383, 9.631], [1.538, 8.064, 9.631], [-1.533, 2.698, 9.644], [-1.579, 8.058, 9.649], [1.583, 2.699, 9.662], [-0.026, 10.745, 9.67], [-6.189, 10.76, 9.683], [-3.114, 10.753, 9.685], [-1.567, 6.266, 10.32], [1.559, 6.281, 10.319], [-0.026, 8.944, 10.334], [0.026, 3.605, 10.337], [-3.136, 8.945, 10.355], [-1.574, 11.646, 10.376], [3.139, 3.609, 10.368], [1.566, 0.911, 10.386], [-0.026, 7.126, 11.98], [-1.551, 4.511, 11.979], [1.591, 4.574, 12.001], [-3.165, 7.062, 12.004], [0.07, 1.92, 12.025], [-1.636, 9.732, 12.034], [-4.712, 9.768, 12.056], [3.117, 1.881, 12.056], [1.534, 7.054, 14.355], [0.061, 4.598, 14.356], [-1.661, 6.81, 14.377], [-2.226, 11.271, 14.44], [3.291, 4.854, 14.406], [-0.236, 9.223, 14.433], [-5.58, 10.91, 14.471], [-3.528, 8.909, 14.477], [1.905, 2.502, 14.507], [1.759, 4.797, 16.809], [0.374, 2.388, 16.829], [3.68, 2.676, 16.87], [-0.107, 6.901, 16.825], [-1.508, 4.506, 16.809], [-1.968, 8.99, 16.885], [-3.362, 6.601, 16.858], [-3.89, 11.054, 16.911], [-0.6, 11.373, 16.908], [0.111, 4.64, 19.264], [-1.246, 2.254, 19.232], [2.045, 2.565, 19.23], [-1.758, 6.73, 19.34], [1.501, 7.032, 19.299], [-3.618, 8.824, 19.351], [-0.358, 9.12, 19.358], [-5.533, 10.94, 19.269], [-2.231, 11.231, 19.322]]}, "structure_relaxed_in_r2scan": {"lattice_angstrom": [[4.659, 2.69, 0.0], [-6.212, 10.759, 0.0], [1.21, 2.926, 36.511]], "species": ["Nb", "Nb", "Nb", "Nb", "Nb", "Nb", "Nb", "Nb", "Nb", "Nb", "Nb", "Nb", "Nb", "Nb", "Nb", "Nb", "Nb", "Al", "Al", "Al", "Al", "Al", "Al", "Al", "Al", "N", "N", "N", "N", "N", "N", "N", "N", "Al", "Al", "Al", "Al", "Al", "Al", "Al", "Al", "N", "N", "N", "N", "N", "N", "N", "N", "Al", "Al", "Al", "Al", "Al", "Al", "Al", "Al", "N", "N", "N", "N", "N", "N", "N", "N", "Al", "Al", "Al", "Al", "Al", "Al", "Al", "Al", "N", "N", "N", "N", "N", "N", "N", "N", "Al", "Al", "Al", "Al", "Al", "Al", "Al", "Al", "N", "N", "N", "N", "N", "N", "N", "N", "Al", "Al", "Al", "Al", "Al", "Al", "Al", "Al", "N", "N", "N", "N", "N", "N", "N", "N", "Al", "Al", "Al", "Al", "Al", "Al", "Al", "Al", "N", "N", "N", "N", "N", "N", "N", "N", "Al", "Al", "Al", "Al", "Al", "Al", "Al", "Al", "N", "N", "N", "N", "N", "N", "N", "N", "Al", "Al", "Al", "Al", "Al", "Al", "Al", "Al", "N", "N", "N", "N", "N", "N", "N", "N", "Nb", "Nb", "Nb", "Nb", "Nb", "Nb", "Nb", "Nb", "Nb", "Nb", "Nb", "Nb", "Nb", "Nb", "Nb", "Nb", "Nb", "Nb", "Nb", "Nb", "Nb", "Nb", "Nb", "Nb", "Nb", "Nb", "Nb", "Nb", "Nb", "Nb", "Nb", "Nb", "Nb", "Nb", "Nb"], "cartesian_positions_angstrom": [[-0.354, 10.858, -14.96], [0.461, 1.871, -14.991], [-3.715, 10.562, -14.913], [-2.384, 12.951, -14.903], [-1.749, 8.483, -14.866], [1.796, 4.224, -14.966], [-1.442, 3.902, -14.858], [-3.194, 6.054, -14.815], [0.006, 6.318, -14.806], [-1.618, 11.533, -12.664], [1.572, 0.95, -12.628], [-3.203, 8.811, -12.624], [3.208, 3.735, -12.658], [0.067, 3.714, -12.595], [-0.053, 8.851, -12.55], [-1.572, 6.246, -12.516], [1.578, 6.33, -12.532], [-6.208, 10.748, -10.331], [-3.113, 10.746, -10.319], [1.582, 2.695, -10.316], [-0.026, 10.753, -10.295], [-1.518, 2.691, -10.291], [-1.582, 8.067, -10.272], [0.012, 5.388, -10.266], [1.541, 8.073, -10.257], [1.555, 0.895, -9.684], [3.125, 3.589, -9.668], [-1.567, 11.651, -9.666], [-3.131, 8.959, -9.66], [0.027, 3.592, -9.667], [-0.022, 8.96, -9.658], [1.573, 6.275, -9.664], [-1.557, 6.273, -9.656], [-4.659, 11.653, -7.789], [3.115, 3.583, -7.779], [-1.56, 11.654, -7.778], [-3.118, 8.966, -7.77], [0.012, 3.584, -7.774], [-0.01, 8.966, -7.764], [1.562, 6.273, -7.768], [-1.555, 6.275, -7.762], [1.56, 2.687, -7.174], [-6.208, 10.757, -7.171], [-3.111, 10.757, -7.17], [-0.008, 10.756, -7.166], [-1.545, 2.689, -7.172], [-1.562, 8.068, -7.167], [0.003, 5.38, -7.172], [1.549, 8.068, -7.171], [-4.663, 8.069, -5.275], [-3.108, 10.759, -5.278], [1.551, 8.068, -5.275], [-1.557, 8.069, -5.274], [3.109, 5.378, -5.277], [0.002, 5.378, -5.276], [0.001, -0.001, -5.279], [1.556, 2.687, -5.28], [-1.555, 11.655, -4.672], [1.552, 0.896, -4.672], [-0.002, 8.964, -4.673], [-3.108, 8.966, -4.673], [1.554, 6.275, -4.675], [-1.553, 6.274, -4.675], [3.107, 3.586, -4.674], [0.002, 3.586, -4.675], [-1.553, 11.656, -2.781], [1.553, 0.897, -2.781], [0.0, 8.966, -2.781], [-3.106, 8.966, -2.781], [1.553, 6.276, -2.781], [-1.553, 6.276, -2.781], [3.106, 3.586, -2.781], [0.0, 3.586, -2.781], [-4.659, 8.069, -2.193], [-3.106, 10.759, -2.193], [1.553, 8.069, -2.193], [-1.553, 8.069, -2.193], [3.106, 5.38, -2.193], [0.0, 5.38, -2.193], [0.0, 0.0, -2.193], [1.553, 2.69, -2.193], [-4.659, 8.069, -0.294], [-3.106, 10.759, -0.294], [1.553, 8.069, -0.294], [-1.553, 8.069, -0.294], [3.106, 5.38, -0.294], [0.0, 5.38, -0.294], [0.0, 0.0, -0.294], [1.553, 2.69, -0.294], [-1.553, 11.656, 0.294], [1.553, 0.897, 0.294], [0.0, 8.966, 0.294], [-3.106, 8.966, 0.294], [1.553, 6.276, 0.294], [-1.553, 6.276, 0.294], [3.106, 3.586, 0.294], [0.0, 3.586, 0.294], [-1.553, 11.656, 2.193], [1.553, 0.897, 2.193], [0.0, 8.966, 2.193], [-3.106, 8.966, 2.193], [1.553, 6.276, 2.193], [-1.553, 6.276, 2.193], [3.106, 3.586, 2.193], [0.0, 3.586, 2.193], [-4.659, 8.069, 2.781], [-3.106, 10.759, 2.781], [1.553, 8.069, 2.781], [-1.553, 8.069, 2.781], [3.106, 5.38, 2.781], [0.0, 5.38, 2.781], [0.0, 0.0, 2.781], [1.553, 2.69, 2.781], [-4.661, 8.071, 4.676], [-3.104, 10.759, 4.677], [1.551, 8.071, 4.673], [-1.556, 8.071, 4.674], [3.11, 5.379, 4.671], [0.001, 5.38, 4.672], [0.004, -0.001, 4.676], [1.558, 2.689, 4.673], [-1.554, 11.657, 5.285], [1.556, 0.898, 5.281], [-0.003, 8.967, 5.276], [-3.109, 8.967, 5.281], [1.557, 6.275, 5.27], [-1.553, 6.276, 5.271], [3.111, 3.586, 5.276], [0.005, 3.585, 5.272], [1.558, 6.276, 7.157], [-1.557, 6.278, 7.16], [0.012, 3.585, 7.161], [-0.011, 8.968, 7.17], [3.12, 3.586, 7.167], [-4.65, 11.656, 7.175], [-3.116, 8.967, 7.179], [-1.554, 11.656, 7.184], [1.547, 8.067, 7.749], [0.003, 5.379, 7.749], [-1.542, 2.692, 7.761], [-1.563, 8.066, 7.766], [1.568, 2.695, 7.773], [-0.006, 10.756, 7.782], [-6.201, 10.765, 7.78], [-3.106, 10.759, 7.785], [0.001, 5.381, 9.625], [1.53, 8.063, 9.628], [-1.528, 2.698, 9.642], [-1.587, 8.056, 9.655], [1.592, 2.698, 9.66], [-0.03, 10.748, 9.682], [-6.179, 10.766, 9.675], [-3.106, 10.756, 9.686], [-1.567, 6.258, 10.241], [1.561, 6.279, 10.243], [-0.028, 8.944, 10.261], [0.033, 3.603, 10.27], [-3.136, 8.955, 10.285], [-1.571, 11.664, 10.284], [3.146, 3.61, 10.3], [1.574, 0.914, 10.311], [-0.032, 7.128, 11.94], [-1.556, 4.531, 11.932], [1.57, 4.614, 11.95], [-3.169, 7.055, 11.971], [0.055, 1.955, 11.991], [-1.631, 9.686, 12.03], [-4.698, 9.779, 12.036], [3.145, 1.923, 12.019], [1.54, 7.087, 14.284], [0.06, 4.614, 14.279], [-1.656, 6.848, 14.318], [-2.287, 11.246, 14.377], [3.271, 4.845, 14.305], [-0.234, 9.247, 14.399], [-5.626, 10.887, 14.42], [-3.54, 8.894, 14.47], [1.872, 2.474, 14.404], [1.756, 4.785, 16.676], [0.348, 2.353, 16.711], [3.636, 2.634, 16.791], [-0.107, 6.916, 16.705], [-1.491, 4.516, 16.684], [-1.971, 9.016, 16.823], [-3.365, 6.626, 16.759], [-3.938, 11.038, 16.872], [-0.623, 11.374, 16.879], [0.101, 4.612, 19.134], [-1.273, 2.252, 19.12], [2.025, 2.578, 19.134], [-1.781, 6.706, 19.222], [1.49, 7.008, 19.17], [-3.668, 8.824, 19.281], [-0.409, 9.102, 19.243], [-5.555, 10.971, 19.204], [-2.27, 11.25, 19.256]]}}, {"contact_face": "(110)", "contact_strains_percent": [0.8, -5.9], "area_angstrom2": 58.5, "formula": "Al63N63Nb46", "electron_barrier_eV": 0.65, "hole_barrier_eV": 4.96, "interface_energy_J_per_m2": 1.94, "rough_electron_barrier_at_the_opposite_face_eV": 2.82, "k_mesh": [6, 4, 1], "largest_force_eV_per_angstrom": 0.052, "relaxation_settled": true, "thickest_mixed_layer_angstrom": 0.0, "contact_atoms": 46, "contact_atoms_over_3.6_angstrom_from_the_semiconductors": 32, "structure_from_the_learned_potential": {"lattice_angstrom": [[4.659, 2.69, 0.0], [-7.765, 8.069, 0.0], [-4.773, 3.288, 36.656]], "species": ["Nb", "Nb", "Nb", "Nb", "Nb", "Nb", "Nb", "Nb", "Nb", "Nb", "Nb", "Nb", "Nb", "Nb", "Nb", "Al", "Al", "Al", "Al", "Al", "Al", "Al", "N", "N", "N", "N", "N", "N", "N", "Al", "Al", "Al", "Al", "Al", "Al", "Al", "N", "N", "N", "N", "N", "N", "N", "Al", "Al", "Al", "Al", "Al", "Al", "Al", "N", "N", "N", "N", "N", "N", "N", "Al", "Al", "Al", "Al", "Al", "Al", "Al", "N", "N", "N", "N", "N", "N", "N", "Al", "Al", "Al", "Al", "Al", "Al", "Al", "N", "N", "N", "N", "N", "N", "N", "Al", "Al", "Al", "Al", "Al", "Al", "Al", "N", "N", "N", "N", "N", "N", "N", "Al", "Al", "Al", "Al", "Al", "Al", "Al", "N", "N", "N", "N", "N", "N", "N", "Al", "Al", "Al", "Al", "Al", "Al", "Al", "N", "N", "N", "N", "N", "N", "N", "Al", "Al", "Al", "Al", "Al", "Al", "Al", "N", "N", "N", "N", "N", "N", "N", "Nb", "Nb", "Nb", "Nb", "Nb", "Nb", "Nb", "Nb", "Nb", "Nb", "Nb", "Nb", "Nb", "Nb", "Nb", "Nb", "Nb", "Nb", "Nb", "Nb", "Nb", "Nb", "Nb", "Nb", "Nb", "Nb", "Nb", "Nb", "Nb", "Nb", "Nb"], "cartesian_positions_angstrom": [[0.418, 7.118, -14.938], [1.192, 2.8, -14.923], [-2.186, 2.455, -14.896], [-0.869, 4.777, -14.887], [-2.883, 6.759, -14.836], [-0.179, 0.465, -14.813], [-6.137, 6.442, -14.767], [-4.695, 8.838, -14.758], [-0.046, 3.456, -12.545], [-3.051, 3.692, -12.542], [3.024, 3.427, -12.487], [-1.437, 6.42, -12.488], [-4.597, 6.371, -12.435], [-6.252, 8.867, -12.426], [-3.1, 8.968, -12.4], [0.017, 5.372, -10.284], [-1.569, 2.686, -10.27], [-3.074, 5.381, -10.256], [1.52, 2.685, -10.233], [-1.526, 8.078, -10.219], [4.633, 2.696, -10.205], [-4.66, 8.08, -10.197], [-1.527, 6.278, -9.675], [-3.104, 3.588, -9.669], [-0.02, 3.586, -9.667], [3.076, 3.585, -9.664], [-4.63, 6.281, -9.668], [-3.096, 8.967, -9.663], [1.537, 0.893, -9.658], [-3.105, 3.585, -7.745], [-1.542, 6.273, -7.745], [-0.008, 3.589, -7.741], [3.094, 3.59, -7.734], [-4.646, 6.274, -7.735], [-3.101, 8.965, -7.729], [1.546, 0.898, -7.726], [-3.096, 5.379, -7.183], [-1.545, 8.069, -7.186], [0.005, 5.379, -7.179], [-1.555, 2.69, -7.178], [-4.659, 8.07, -7.184], [1.546, 2.689, -7.179], [4.651, 2.689, -7.182], [-4.658, 8.068, -5.259], [-3.101, 5.379, -5.261], [-1.55, 8.067, -5.261], [-1.553, 2.691, -5.26], [0.003, 5.38, -5.26], [-0.002, 0.001, -5.258], [1.55, 2.691, -5.259], [1.553, 0.895, -4.693], [-4.657, 6.275, -4.693], [-3.105, 8.965, -4.694], [-3.105, 3.587, -4.689], [-1.551, 6.276, -4.69], [3.104, 3.585, -4.69], [-0.002, 3.586, -4.688], [1.553, 0.897, -2.781], [-4.659, 6.276, -2.781], [-3.106, 8.966, -2.781], [-3.106, 3.586, -2.781], [-1.553, 6.276, -2.781], [3.106, 3.586, -2.781], [0.0, 3.586, -2.781], [-4.659, 8.069, -2.193], [-3.106, 5.38, -2.193], [-1.553, 8.069, -2.193], [-1.553, 2.69, -2.193], [0.0, 5.38, -2.193], [0.0, 0.0, -2.193], [1.553, 2.69, -2.193], [-4.659, 8.069, -0.294], [-3.106, 5.38, -0.294], [-1.553, 8.069, -0.294], [-1.553, 2.69, -0.294], [0.0, 5.38, -0.294], [0.0, 0.0, -0.294], [1.553, 2.69, -0.294], [1.553, 0.897, 0.294], [-4.659, 6.276, 0.294], [-3.106, 8.966, 0.294], [-3.106, 3.586, 0.294], [-1.553, 6.276, 0.294], [3.106, 3.586, 0.294], [0.0, 3.586, 0.294], [1.553, 0.897, 2.193], [-4.659, 6.276, 2.193], [-3.106, 8.966, 2.193], [-3.106, 3.586, 2.193], [-1.553, 6.276, 2.193], [3.106, 3.586, 2.193], [0.0, 3.586, 2.193], [-4.659, 8.069, 2.781], [-3.106, 5.38, 2.781], [-1.553, 8.069, 2.781], [-1.553, 2.69, 2.781], [0.0, 5.38, 2.781], [0.0, 0.0, 2.781], [1.553, 2.69, 2.781], [-4.657, 8.069, 4.662], [-3.107, 5.381, 4.663], [-1.553, 8.07, 4.663], [-1.553, 2.69, 4.661], [-0.001, 5.381, 4.662], [0.003, -0.001, 4.662], [1.555, 2.689, 4.661], [1.555, 0.895, 5.295], [-4.662, 6.277, 5.299], [-3.106, 8.965, 5.299], [-3.108, 3.587, 5.29], [-1.556, 6.277, 5.295], [3.108, 3.585, 5.291], [0.001, 3.586, 5.289], [-0.0, 3.587, 7.153], [3.111, 3.586, 7.154], [-3.112, 3.588, 7.156], [-6.205, 8.966, 7.16], [-3.105, 8.966, 7.166], [-1.561, 6.277, 7.163], [-4.664, 6.276, 7.167], [-1.554, 2.69, 7.791], [-0.006, 5.379, 7.797], [1.558, 2.691, 7.799], [-3.114, 5.378, 7.808], [-7.758, 8.072, 7.809], [-4.655, 8.07, 7.82], [-1.557, 8.069, 7.819], [-1.556, 2.689, 9.635], [1.567, 2.693, 9.644], [-0.019, 5.374, 9.645], [-7.74, 8.074, 9.657], [-3.131, 5.37, 9.662], [-4.641, 8.069, 9.676], [-1.565, 8.065, 9.677], [-0.001, 3.584, 10.325], [-3.124, 3.573, 10.329], [3.126, 3.598, 10.336], [-1.581, 6.259, 10.345], [1.581, 0.913, 10.364], [-4.682, 6.266, 10.368], [-3.098, 8.976, 10.379], [1.543, 4.477, 11.981], [-1.605, 4.4, 11.993], [0.035, 1.862, 11.998], [3.18, 1.908, 12.019], [-0.086, 7.053, 12.02], [-6.201, 7.255, 12.05], [-3.164, 7.069, 12.047], [-1.511, 1.838, 14.373], [-0.059, 4.24, 14.38], [-5.305, 5.939, 14.44], [-3.301, 3.938, 14.419], [1.735, 2.132, 14.42], [-4.007, 8.246, 14.468], [-1.934, 6.286, 14.474], [-7.406, 7.883, 14.52], [1.548, 4.387, 16.863], [0.182, 2.032, 16.867], [-0.362, 6.403, 16.89], [-1.735, 4.045, 16.874], [-2.318, 8.408, 16.921], [-3.668, 6.065, 16.911], [3.472, 2.357, 16.879], [-5.634, 8.064, 16.902], [-0.094, 4.206, 19.384], [-1.466, 1.861, 19.364], [-2.009, 6.231, 19.358], [-3.382, 3.868, 19.378], [-3.973, 8.249, 19.307], [-5.322, 5.901, 19.329], [1.828, 2.193, 19.34], [-7.279, 7.908, 19.311]]}, "structure_relaxed_in_r2scan": {"lattice_angstrom": [[4.659, 2.69, 0.0], [-7.765, 8.069, 0.0], [-4.805, 3.257, 36.63]], "species": ["Nb", "Nb", "Nb", "Nb", "Nb", "Nb", "Nb", "Nb", "Nb", "Nb", "Nb", "Nb", "Nb", "Nb", "Nb", "Al", "Al", "Al", "Al", "Al", "Al", "Al", "N", "N", "N", "N", "N", "N", "N", "Al", "Al", "Al", "Al", "Al", "Al", "Al", "N", "N", "N", "N", "N", "N", "N", "Al", "Al", "Al", "Al", "Al", "Al", "Al", "N", "N", "N", "N", "N", "N", "N", "Al", "Al", "Al", "Al", "Al", "Al", "Al", "N", "N", "N", "N", "N", "N", "N", "Al", "Al", "Al", "Al", "Al", "Al", "Al", "N", "N", "N", "N", "N", "N", "N", "Al", "Al", "Al", "Al", "Al", "Al", "Al", "N", "N", "N", "N", "N", "N", "N", "Al", "Al", "Al", "Al", "Al", "Al", "Al", "N", "N", "N", "N", "N", "N", "N", "Al", "Al", "Al", "Al", "Al", "Al", "Al", "N", "N", "N", "N", "N", "N", "N", "Al", "Al", "Al", "Al", "Al", "Al", "Al", "N", "N", "N", "N", "N", "N", "N", "Nb", "Nb", "Nb", "Nb", "Nb", "Nb", "Nb", "Nb", "Nb", "Nb", "Nb", "Nb", "Nb", "Nb", "Nb", "Nb", "Nb", "Nb", "Nb", "Nb", "Nb", "Nb", "Nb", "Nb", "Nb", "Nb", "Nb", "Nb", "Nb", "Nb", "Nb"], "cartesian_positions_angstrom": [[0.41, 7.181, -15.001], [1.199, 2.764, -14.982], [-2.192, 2.441, -14.912], [-0.862, 4.812, -14.902], [-2.9, 6.82, -14.936], [-0.183, 0.438, -14.896], [-6.149, 6.477, -14.85], [-4.713, 8.84, -14.827], [-0.044, 3.47, -12.65], [-3.079, 3.663, -12.64], [3.011, 3.445, -12.612], [-1.448, 6.416, -12.633], [-4.599, 6.376, -12.56], [-6.261, 8.876, -12.528], [-3.104, 8.981, -12.506], [0.012, 5.37, -10.325], [-1.56, 2.685, -10.318], [-3.076, 5.376, -10.308], [1.529, 2.694, -10.288], [-1.528, 8.066, -10.282], [4.632, 2.696, -10.266], [-4.664, 8.07, -10.261], [-1.533, 6.275, -9.665], [-3.102, 3.584, -9.668], [-0.013, 3.585, -9.659], [3.084, 3.586, -9.657], [-4.637, 6.275, -9.668], [-3.1, 8.963, -9.672], [1.538, 0.896, -9.665], [-3.105, 3.584, -7.78], [-1.544, 6.272, -7.776], [-0.006, 3.587, -7.773], [3.096, 3.589, -7.768], [-4.649, 6.272, -7.773], [-3.102, 8.965, -7.772], [1.547, 0.899, -7.768], [-3.1, 5.379, -7.17], [-1.549, 8.07, -7.175], [0.003, 5.379, -7.166], [-1.556, 2.689, -7.164], [-4.659, 8.07, -7.177], [1.547, 2.688, -7.166], [4.654, 2.688, -7.173], [-4.659, 8.069, -5.278], [-3.103, 5.379, -5.277], [-1.551, 8.068, -5.278], [-1.554, 2.69, -5.274], [0.001, 5.38, -5.275], [-0.002, -0.001, -5.277], [1.551, 2.69, -5.274], [1.552, 0.895, -4.675], [-4.658, 6.276, -4.676], [-3.106, 8.965, -4.676], [-3.106, 3.587, -4.671], [-1.552, 6.277, -4.673], [3.105, 3.585, -4.673], [-0.001, 3.586, -4.671], [1.553, 0.897, -2.781], [-4.659, 6.276, -2.781], [-3.106, 8.966, -2.781], [-3.106, 3.586, -2.781], [-1.553, 6.276, -2.781], [3.106, 3.586, -2.781], [0.0, 3.586, -2.781], [-4.659, 8.069, -2.193], [-3.106, 5.38, -2.193], [-1.553, 8.069, -2.193], [-1.553, 2.69, -2.193], [0.0, 5.38, -2.193], [0.0, 0.0, -2.193], [1.553, 2.69, -2.193], [-4.659, 8.069, -0.294], [-3.106, 5.38, -0.294], [-1.553, 8.069, -0.294], [-1.553, 2.69, -0.294], [0.0, 5.38, -0.294], [0.0, 0.0, -0.294], [1.553, 2.69, -0.294], [1.553, 0.897, 0.294], [-4.659, 6.276, 0.294], [-3.106, 8.966, 0.294], [-3.106, 3.586, 0.294], [-1.553, 6.276, 0.294], [3.106, 3.586, 0.294], [0.0, 3.586, 0.294], [1.553, 0.897, 2.193], [-4.659, 6.276, 2.193], [-3.106, 8.966, 2.193], [-3.106, 3.586, 2.193], [-1.553, 6.276, 2.193], [3.106, 3.586, 2.193], [0.0, 3.586, 2.193], [-4.659, 8.069, 2.781], [-3.106, 5.38, 2.781], [-1.553, 8.069, 2.781], [-1.553, 2.69, 2.781], [0.0, 5.38, 2.781], [0.0, 0.0, 2.781], [1.553, 2.69, 2.781], [-4.656, 8.068, 4.674], [-3.107, 5.38, 4.676], [-1.552, 8.069, 4.676], [-1.553, 2.69, 4.674], [-0.001, 5.38, 4.675], [0.003, -0.001, 4.673], [1.555, 2.689, 4.672], [1.556, 0.896, 5.275], [-4.66, 6.276, 5.283], [-3.104, 8.966, 5.279], [-3.106, 3.586, 5.278], [-1.555, 6.276, 5.28], [3.11, 3.585, 5.273], [0.002, 3.586, 5.274], [0.002, 3.586, 7.165], [3.115, 3.585, 7.162], [-3.111, 3.588, 7.171], [-6.201, 8.964, 7.166], [-3.1, 8.965, 7.173], [-1.56, 6.276, 7.176], [-4.661, 6.275, 7.18], [-1.552, 2.687, 7.756], [-0.006, 5.377, 7.765], [1.562, 2.689, 7.761], [-3.111, 5.377, 7.777], [-7.753, 8.072, 7.768], [-4.652, 8.072, 7.777], [-1.554, 8.068, 7.781], [-1.557, 2.686, 9.636], [1.574, 2.69, 9.641], [-0.023, 5.373, 9.651], [-7.733, 8.072, 9.654], [-3.135, 5.374, 9.674], [-4.635, 8.072, 9.672], [-1.562, 8.066, 9.679], [0.007, 3.579, 10.251], [-3.121, 3.572, 10.256], [3.133, 3.594, 10.271], [-1.579, 6.267, 10.279], [1.584, 0.911, 10.295], [-4.682, 6.278, 10.282], [-3.096, 8.978, 10.299], [1.533, 4.492, 11.934], [-1.609, 4.405, 11.951], [0.031, 1.9, 11.953], [3.178, 1.944, 11.99], [-0.076, 7.027, 12.003], [-6.195, 7.279, 12.009], [-3.162, 7.066, 12.03], [-1.502, 1.866, 14.305], [-0.044, 4.27, 14.321], [-5.354, 5.945, 14.378], [-3.299, 3.97, 14.376], [1.732, 2.149, 14.349], [-4.016, 8.263, 14.407], [-1.935, 6.28, 14.469], [-7.428, 7.905, 14.446], [1.555, 4.402, 16.756], [0.178, 2.04, 16.776], [-0.362, 6.424, 16.834], [-1.744, 4.067, 16.781], [-2.341, 8.41, 16.891], [-3.673, 6.089, 16.884], [3.449, 2.337, 16.802], [-5.68, 8.039, 16.847], [-0.128, 4.187, 19.29], [-1.487, 1.848, 19.272], [-2.033, 6.238, 19.294], [-3.437, 3.854, 19.29], [-3.999, 8.253, 19.267], [-5.336, 5.915, 19.279], [1.8, 2.179, 19.257], [-7.316, 7.894, 19.24]]}}], "run_times": ["structure search with the learned potential PET-MAD, 4 runs (74 to 196 atoms): 422 to 1,255 s each on 16 vCPUs (AMD EPYC).", "r²SCAN relaxation in our DFT code, 2 runs (172 to 196 atoms): 369 to 393 s each on 16 vCPUs (AMD EPYC, Intel Xeon).", "r²SCAN single point in our DFT code (196 atoms): 607 s on 16 vCPUs (AMD EPYC).", "r²SCAN single point in our DFT code (172 atoms): 190 s on 16 vCPUs (AMD EPYC)."]}